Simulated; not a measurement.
{"formula": "MgInAl2", "space_group": "P4mm", "property": "orbital make-up of the electronic states", "method": {"name": "r²SCAN, with Löwdin's projections of the states", "program": "our DFT code", "known_error": "In our tests on 61 crystals, our DFT code and VASP agreed within 0.05 eV on a centre and 1 point on a share nine times in ten, but another choice of orbitals often changes a share by 10 to 60% of itself, and typically moves a centre by 0.1 eV, or by 0.3 for an early metal's d and 0.7 for a metal's p."}, "notes": ["Our DFT code projects the states on free atoms' orbitals, made orthogonal by Löwdin's method, and our own script averages over energy, so counts and shares are approximate.", "A shell's centre is the mean energy of the middle 80% of its filled states, over all its element's atoms, and its marks are the means around their 10% and 90% points. Its count includes its share of the bonds, so a formally empty shell has one too.", "Energies are from the Fermi level, and states are counted down to −17 eV. A shell may have gaps between its marks, so its centre is a mean and needn't be a level. Weight in a distant band can pull a mark far out, and the centre too.", "Densities of states are of both spins, and are converged to about 5%, except beside narrow peaks and in dips. Those at the Fermi level are averaged over about 0.1 eV, so beside a steep edge they take in its tail.", "The rest of the states lies in shells that aren't named, such as most elements' outer s, or in no orbital, as between the atoms. Most metals' empty p shells aren't projected on, so their neighbours' counts and shares take in part of that weight.", "These states are calculated without spin–orbit coupling, which would split In 5p."], "values": {"filled_shells": {"In 5s": {"electrons_per_atom": 1.2, "centre_eV": -5.37, "lower_mark_eV": -9.3, "upper_mark_eV": -1.3}, "In 5p": {"electrons_per_atom": 2.3, "centre_eV": -3.65, "lower_mark_eV": -8.0, "upper_mark_eV": -0.7}, "Al 3p": {"electrons_per_atom": 2.2, "centre_eV": -3.98, "lower_mark_eV": -8.2, "upper_mark_eV": -0.8}}, "states_at_the_fermi_level_per_eV_per_atom": 0.39, "mean_states_per_eV_per_atom_in_ranges_from_the_fermi_level": {"−1.5 to 0 eV": 0.37, "−0.3 to 0 eV": 0.38, "0 to 0.3 eV": 0.37, "0 to 1.5 eV": 0.4}, "shares_at_the_fermi_level_percent": {"Al 3p": 36, "In 5p": 22, "In 5s": 7, "the rest": 35}, "states_at_the_fermi_level_per_eV_per_atom_of_its_element": {"In 5s": 0.1, "In 5p": 0.34, "Al 3p": 0.28}}, "structure": {"cell": {"a": 3.039, "c": 8.486}, "sites": [["Mg", "1a", 0, 0, 0], ["In", "1b", 0.5, 0.5, 0.2762], ["Al", "1a", 0, 0, 0.5405], ["Al", "1b", 0.5, 0.5, 0.7567]], "relaxed_in": "r²SCAN", "starting_structure": "a calculated one from the Alexandria database"}, "ground_state": {"method": "r²SCAN", "program": "our DFT code", "energy_above_hull_meV_per_atom": 119, "magnetic_order": "none"}, "notes_on_the_results": {"notes": ["Within 1.5 eV of the Fermi level the density of states, per eV and atom and averaged over about 0.1 eV, is highest (0.46) at +0.75 eV. Within 1.5 eV of the Fermi level it is lowest (0.34) at −0.75 eV."]}, "run_times": {"this_property": ["Our DFT code, r²SCAN single point with density of states (4 atoms, 720 k-points, 3,872-point k-mesh for the density of states): 21 s on 4 vCPUs (AMD EPYC)."]}}